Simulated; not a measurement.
{"film": "amorphous In–Ga oxide (In:Ga = 1:1)", "defect": "one added H", "method": "Plane-wave PAW DFT in VASP 6.6.1, with the potentials In_d, Ga_d_GW, Zn, O and H, at 450 eV, in a periodic amorphous cell of about 72 metal atoms, made self-consistent at the one k-point (¼, ¼, ¼). Each run begins with a rough one in PBEsol, which in a charged cell gives a BRMIX warning, as it starts from neutral atoms. Every run is a single point at a structure that r²SCAN relaxed in our DFT code, in a cell that a learned potential had quenched. A defect's structure is a minimum from a search about one site. It needn't be the lowest there, nor its charge the stable one. The cell has one defect for about 100 O, and a uniform background cancels any charge. Its O are matched to the perfect film's by the least movement, which also names any vacant site, and a distance from the defect is from the nearest of that site and its H. r²SCAN and LAK are meta-GGAs, and HSE06 is a screened hybrid. A quadrupole coupling, as NMR sees it, is C_Q = eQV_zz/h, where V_zz is the largest principal value in size of the electric field gradient at the nucleus, with the atoms at rest and no spin. η is that tensor's asymmetry, from 0 to 1, and near 1 the sign of C_Q means little. Q is 2.85783 for ²H, −25.58 for ¹⁷O, 772 for ¹¹⁵In, 107 for ⁷¹Ga and 122 for ⁶⁷Zn, in mb (Pyykkö, Mol. Phys. 116, 1328, 2018), the last good to 8%. The cores are frozen, so their polarisation is left out. The atoms described are any H, any hydroxyl's O, the nearest metal to any H on metal and, where electrons are trapped, the nearby metal or pair of metals whose spheres gain most s electrons in r²SCAN. Beside an H, those must also match the metals that hold the electrons in our DFT code. If that leaves no O or no metal, the most changed one is added, which is that within 4 Å whose 1s level the defect moves most, up or down. In, Ga and Zn count as bonded to O within 2.65, 2.35 and 2.5 Å, and to H within 2.45, 2.2 and 2.25, and H to O within 1.3.", "film's_making": "The film is modelled by 8 cubic, periodic and stoichiometric cells of 180 atoms, with no surface and no hydrogen of their own. A learned potential cooled each from a melt, at 10 K/ps from 1,900 to 700 K, at no pressure. r²SCAN relaxed the cells to zero pressure, though a cube keeps a shear stress of about 1 GPa, and aged them: it put a vacancy (neutral, and +2) or a proton at each O, or a hydride beside each metal atom, relaxed, undid that and relaxed again, and kept any form that was over 0.04 eV lower with no O–O or metal–metal bond. A wider search can still find lower ones. A sputtered or ALD film isn't made so, and its structure may differ.", "known_errors": "Against PySCF's r²SCAN with all electrons in 11 small molecules, the gradients at In, Ga and Zn were on average 10 to 12% too small with the usual potentials, and 2 to 4% with semicore ones, which free the next s and p shells. With either they were about 4% too small at O, and 3% too large at H. In four cells of amorphous InGaZnO₄, semicore potentials raised In's by 10%, Ga's by 9% and Zn's by 4%. No value here is corrected for that. In five defects' cells with the usual potentials, a cutoff of 600 eV or four k-points moved an element's in r²SCAN by under 1% on average. No larger cell was tried, and no second code has repeated a film.", "lab_check": "Against seven measured couplings of Zn, Ga and O in crystalline oxides and hydroxides, r²SCAN's median miss was 20%, which misses our bar of 15%, LAK's 20% and HSE06's 18%. r²SCAN's were 20 to 26% too small at three Ga, 43% at the one Zn, and up to 17% too large at three O. With semicore potentials, which we tried afterwards, its median miss was 18%. We found none at In or H, or in a film.", "series": "Quadrupole couplings: added H atoms in amorphous In–Ga oxide (In:Ga = 1:1)", "cell": {"name": "cell 2, site 170", "atoms_with_no_defect": "In36 Ga36 O108", "side_Å": 13.21, "film's_density_g/cm³": 6.02}, "charge": "−1", "hydrogen_is": "a hydroxyl", "atoms_within_4_Å_of_the_defect_or_described_below,_by_their_numbers_in_this_cell,_xyz_in_Å": "H 180: 0.00 0.00 0.00; O 83: 0.68 0.27 -0.65; O 176: -0.38 0.21 1.75; O 140: -2.08 0.89 -0.71; In 26: 1.54 1.56 1.03; Ga 46: -1.70 1.46 1.08; In 11: 0.85 -1.57 -1.79; O 98: -0.24 2.59 0.30; O 170: -1.11 -2.07 -1.27; In 5: -0.56 1.66 -2.02; Ga 58: -0.16 -1.37 2.64; O 173: 2.55 -0.25 1.59; O 89: -0.20 -0.18 -3.17; Ga 70: -1.42 -2.90 0.31; In 30: -2.95 -0.89 -1.10; O 107: -0.02 -2.90 1.53; O 174: 2.91 -0.91 -1.46; O 149: -2.80 -1.83 0.89; O 145: 2.82 2.18 -0.61; Ga 51: 3.61 -0.95 0.29; O 116: 1.47 -3.51 -0.80; O 161: -3.27 0.72 2.08; In 6: 3.10 0.90 -2.30; O 164: 1.61 1.73 3.18; In 22: 1.27 3.65 -3.42", "about_this_form": ["Its H is bonded as at charge +1, and metals nearby trap the two further electrons. Except in Ga-rich films with no In, such forms nearly always lie over their site's form at +1 in HSE06, even with the Fermi level at the conduction edge.", "The film doesn't go back once this defect is undone, so its changes include a lasting rearrangement."], "nuclei": [{"nucleus": "²H of atom 180", "is": "a hydroxyl's H", "neighbours_(and_how_many_O_each_metal_has)": "nearest O at 0.979 and 1.80 Å; its O has In at 2.17 Å (6 O), In at 2.29 Å (7 O), In at 2.31 Å (5 O)", "C_Q_MHz": {"r²SCAN": 0.247, "LAK": 0.246, "HSE06": 0.25}, "η": {"r²SCAN": 0.08, "LAK": 0.08, "HSE06": 0.08}}, {"nucleus": "¹⁷O of atom 83", "is": "a hydroxyl's O", "neighbours_(and_how_many_O_each_metal_has)": "In at 2.17 Å (6 O), In at 2.29 Å (7 O), In at 2.31 Å (5 O); H at 0.979 Å", "from_the_defect_Å": 0.98, "in_the_perfect_film": "Ga at 1.89 Å (5 O), In at 2.08 Å (5 O), In at 2.10 Å (6 O)", "moved_from_there_Å": 3.07, "in_the_perfect_film_in_r²SCAN": {"C_Q_MHz": 4.12, "η": 0.18}, "C_Q_MHz": {"r²SCAN": -5.28, "LAK": -5.67, "HSE06": -5.21}, "η": {"r²SCAN": 0.5, "LAK": 0.43, "HSE06": 0.54}}, {"nucleus": "¹¹⁵In of atom 22", "is": "a metal with a share of the trapped electrons", "neighbours": "O at 2.14, 2.17, 2.20 and 2.32 Å; nearest metal In at 3.04 Å", "from_the_defect_Å": 5.16, "in_the_perfect_film": "O at 2.08, 2.10, 2.10, 2.15, 2.19 and 2.58 Å; nearest metal Ga at 3.26 Å", "moved_from_there_Å": 0.56, "s_electrons_gained_in_r²SCAN": 0.12, "in_the_perfect_film_in_r²SCAN": {"C_Q_MHz": 310, "η": 0.34}, "C_Q_MHz": {"r²SCAN": 340, "LAK": 345, "HSE06": 355}, "η": {"r²SCAN": 0.16, "LAK": 0.24, "HSE06": 0.19}}, {"nucleus": "¹¹⁵In of atom 5", "is": "a metal with a share of the trapped electrons", "neighbours": "O at 2.14, 2.20, 2.31, 2.52 and 2.54 Å; nearest metal In at 3.04 Å", "from_the_defect_Å": 2.67, "in_the_perfect_film": "O at 2.08, 2.11, 2.12, 2.22 and 2.26 Å; nearest metal Ga at 2.97 Å", "moved_from_there_Å": 0.74, "s_electrons_gained_in_r²SCAN": 0.09, "in_the_perfect_film_in_r²SCAN": {"C_Q_MHz": 185, "η": 0.56}, "C_Q_MHz": {"r²SCAN": 289, "LAK": -303, "HSE06": -307}, "η": {"r²SCAN": 1.0, "LAK": 0.94, "HSE06": 1.0}}], "other_atoms_within_4_Å": {"columns": "the atom (and its neighbours), its distance from the defect in Å, C_Q in MHz in the perfect film in r²SCAN, the same here in r²SCAN, LAK and HSE06, and η here in r²SCAN", "rows": ["O 176 (InGa2, was InGa3) 1.81 -4.32 -5.72 -5.49 -5.88 0.29", "O 140 (In2Ga) 2.37 5.91 5.59 5.22 5.82 0.03", "In 26 (7 O, was 6 O) 2.42 -172 197 196 206 0.67", "Ga 46 (6 O) 2.48 7.6 6.4 6.4 6.6 0.69", "In 11 (6 O, was 5 O) 2.53 -144 152 150 158 0.37", "O 98 (In2Ga2, was InGa2) 2.62 5.86 3.93 3.78 4.07 0.89", "O 170 (In2Ga) 2.67 4.26 4.47 4.13 4.66 0.24", "Ga 58 (4 O) 2.98 12.4 -13.3 -13.4 -13.9 0.52", "O 173 (In2Ga) 3.02 5.12 4.33 4.03 4.56 0.60", "O 89 (In2Ga) 3.18 5.48 5.10 4.82 5.25 0.44", "Ga 70 (4 O) 3.24 11.2 -6.9 -6.9 -7.1 0.61", "In 30 (6 O) 3.28 -349 -318 -317 -334 0.49", "O 107 (Ga3) 3.28 5.94 5.44 5.06 5.67 0.12", "O 174 (In2Ga) 3.38 5.77 5.00 4.64 5.18 0.13", "O 149 (In2Ga, was In2Ga2) 3.46 -2.04 4.33 4.06 4.54 0.38", "O 145 (In2Ga) 3.62 4.73 4.75 4.36 5.03 0.40", "Ga 51 (4 O) 3.75 26.9 -22.3 -22.2 -23.2 0.24", "O 116 (In2Ga) 3.89 4.81 4.22 3.98 4.42 0.80", "O 161 (In2Ga2) 3.94 2.15 1.87 1.80 1.91 0.95", "In 6 (5 O) 3.96 337 -353 -350 -373 0.83", "O 164 (In2Ga, was In3Ga) 3.96 -1.58 4.80 4.50 4.95 0.25"]}, "run_times": ["r²SCAN ground state, with core levels and field gradients, in VASP, 2 runs (180 to 181 atoms): 407 to 707 s each on 16 vCPUs (AMD EPYC, Intel Xeon).", "LAK ground state, with core levels and field gradients, in VASP (181 atoms): 1,215 s on 16 vCPUs (Intel Xeon).", "HSE06 ground state, with core levels and field gradients, in VASP (181 atoms): 3,737 s on 16 vCPUs (AMD EPYC)."]}